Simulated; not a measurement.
{"formula": "Cu2CdSnTe2Se2", "space_group": "Fmm2", "property": "surface energy and work function", "of": {"face": "(0 0 1)", "terminations": ["half a plane of Cu, with 2 Se at 1.16 Å beneath it as cut", "half a plane of Cu, with 2 Te at 1.41 Å beneath it as cut"]}, "method": {"name": "r²SCAN+rVV10 on a slab", "program": "dft", "known_error": "In our r²SCAN tests, work functions were 0.2 eV too low on average and up to 0.7 (37 faces of 16 crystals), and five elements' mean surface energies within 21% of measurement; compounds' are untested."}, "notes": ["The surface stress is rough: in our test on one face of a metal, it went from 0.8 to 1.9 N/m with the mesh and the thickness.", "The cut leaves half of one plane on each side, and a face that ends in a whole plane can have very different values.", "The cut breaks 5.5 Cu–Se (2.43 Å) and 5.5 Cu–Te (2.55 Å) bonds per nm², for the two new faces together.", "The slab's two sides differ, so its energy and stress are their means, and any pair of numbers is in the order of the terminations.", "The slab is bare and stoichiometric. A learned potential (PET-OMat) chose its cut and starting positions, from which r²SCAN+rVV10 relaxed it, with its middle held. A reconstruction may have been missed, and no other thickness was tried.", "The values leave out spin–orbit coupling.", "The remaining notes are on the crystal's structure and ground state.", "r²SCAN+rVV10 puts Cu's and Ag's filled d levels too high, so such a compound's gap is typically 0.6 to 1.1 eV too narrow, and can close."], "caution": "Some of these results are doubtful; see the notes after them.", "values": {"mean_surface_energy_J_per_m2": 0.4, "work_function_eV": null, "mean_tensile_surface_stress_averaged_over_directions_N_per_m": 0.1, "outer_atoms_move_out_from_slab_middle_A": [{"Cu": -1.14}, {"Cu": -1.36}]}, "structure": {"cell": {"a": 8.509, "b": 8.541, "c": 11.839}, "sites": [["Cu", "8b", 0.25, 0.25, 0], ["Cd", "4a", 0, 0, 0.2267], ["Sn", "4a", 0, 0, 0.7333], ["Te", "8c", 0, 0.2505, 0.881], ["Se", "8d", 0.242, 0, 0.5982]], "relaxed_in": "r²SCAN+rVV10", "starting_structure": "a calculated one from the Open Quantum Materials Database", "slab": {"atoms": 24, "thickness_A": 17.8, "surface_cell": {"a": 6.03, "b": 6.03, "gamma": 90.2}}}, "ground_state": {"method": "r²SCAN+rVV10", "program": "dft", "energy_above_hull_meV_per_atom": 32, "magnetic_order": "none"}, "notes_on_the_results": {"notes": ["The crystal has next to no gap, but the slab has one of 0.25 eV, and its Fermi level is taken at the middle of that. So its levels are unreliable, and aren't given as values.", "Relaxing moves Cu atoms by up to 1.4 Å, so the values are of a face that has rearranged, and may no longer end as it was cut."]}, "run_times": {"this_property": ["The learned potential PET-OMat, first guess at the structure, which DFT may not use (8 atoms): 8 s on 4 vCPUs (Intel Xeon).", "The learned potential PET-OMat, screening and relaxations of candidate slabs, 3 runs (at most 112 atoms): from 36 s (1 face) to 3.3 min (13 faces) on 16 vCPUs, summing to 5.0 min.", "r²SCAN+rVV10 relaxation in a fixed cell, 4 runs (cell with vacuum): from 71 s (24 atoms, 36 k-points, 5 steps) to 6.3 min (48 atoms, 20 k-points, 8 steps) on 16 vCPUs (AMD EPYC), summing to 14 min.", "r²SCAN+rVV10 single point, 7 runs: from 25 s (8 atoms, 1,024 k-points) to 3.4 min (48 atoms, 40 k-points, cell with vacuum) on 16 vCPUs (AMD EPYC), summing to 12 min.", "r²SCAN+rVV10 single point with band energies, 2 runs (cell with vacuum): 87 s (24 atoms, 81 k-points, bands at 20 k-points) and 4.3 min (48 atoms, 40 k-points, bands at 17 k-points) on 16 vCPUs (AMD EPYC).", "Together these used 9.8 vCPU-hours.", "These runs were for 4 cuts of its faces together."]}}